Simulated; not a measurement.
{"formula": "Li2SrSiO4", "space_group": "P3_121", "property": "infrared spectrum", "method": {"name": "r²SCAN, from the harmonic vibrations at Γ and the Born charges", "program": "dft", "known_error": "In our tests of r²SCAN on 200 measured infrared and Raman lines of 41 crystals, half of the frequencies were within 1.6% and nine in ten within 7%, soft ones worst, but no intensity was compared with a measurement."}, "notes": ["By symmetry, the optical modes are 11A1, seen in Raman spectra alone; 12A2, seen in infrared spectra alone; and 23E, seen in both Raman and infrared spectra.", "Only a few kinds of bond are examined in naming a mode's motion, so it may also stretch others.", "The lines are at their harmonic, transverse frequencies. Stability away from Γ wasn't calculated. Intensities are areas, averaged over directions and for a mole of the formula as it's written. A relative one has the largest as 100, and is null where symmetry forbids the line. Brackets give the direction of the field that is absorbed. Only the main shares of the kinetic energy are given.", "The remaining notes are on the crystal's structure and ground state.", "The gap in r²SCAN is typically 20 to 30% too narrow, by our tests."], "caution": "Some of these results are doubtful; see the notes after them.", "values": {"infrared_active_lines": 35, "strongest_line_cm-1": 898, "its_intensity_km_per_mol": 656, "total_intensity_km_per_mol": 4432, "highest_polar_longitudinal_frequency_cm-1": 977, "lines": [{"frequency_cm-1": 96, "symmetry": "A1", "relative_intensity": null, "raman_active": true, "kinetic_energy": "Sr 66%, O 21%"}, {"frequency_cm-1": 98, "symmetry": "E (⊥ c)", "relative_intensity": 0, "raman_active": true, "kinetic_energy": "Sr 71%, O 17%"}, {"frequency_cm-1": 107, "symmetry": "A2 (∥ c)", "relative_intensity": 0, "raman_active": false, "kinetic_energy": "Sr 76%"}, {"frequency_cm-1": 152, "symmetry": "E (⊥ c)", "relative_intensity": 4, "raman_active": true, "kinetic_energy": "Sr 77%, O 15%"}, {"frequency_cm-1": 169, "symmetry": "A1", "relative_intensity": null, "raman_active": true, "kinetic_energy": "O 46%, Sr 32%, Si 20%", "motion": "shifts SiO₄ groups"}, {"frequency_cm-1": 173, "symmetry": "A2 (∥ c)", "relative_intensity": 1, "raman_active": false, "kinetic_energy": "O 51%, Si 22%, Sr 19%", "motion": "shifts SiO₄ groups"}, {"frequency_cm-1": 174, "symmetry": "E (⊥ c)", "relative_intensity": 16, "raman_active": true, "kinetic_energy": "Sr 40%, O 39%"}, {"frequency_cm-1": 188, "symmetry": "E (⊥ c)", "relative_intensity": 13, "raman_active": true, "kinetic_energy": "O 44%, Sr 37%, Si 15%"}, {"frequency_cm-1": 208, "symmetry": "E (⊥ c)", "relative_intensity": 19, "raman_active": true, "kinetic_energy": "O 80%", "motion": "turns SiO₄ groups"}, {"frequency_cm-1": 209, "symmetry": "A2 (∥ c)", "relative_intensity": 26, "raman_active": false, "kinetic_energy": "Sr 52%, O 35%"}, {"frequency_cm-1": 237, "symmetry": "A1", "relative_intensity": null, "raman_active": true, "kinetic_energy": "O 94%", "motion": "turns SiO₄ groups"}, {"frequency_cm-1": 243, "symmetry": "A2 (∥ c)", "relative_intensity": 2, "raman_active": false, "kinetic_energy": "O 93%", "motion": "turns SiO₄ groups"}, {"frequency_cm-1": 249, "symmetry": "E (⊥ c)", "relative_intensity": 2, "raman_active": true, "kinetic_energy": "O 49%, Si 28%", "motion": "shifts SiO₄ groups"}, {"frequency_cm-1": 276, "symmetry": "E (⊥ c)", "relative_intensity": 5, "raman_active": true, "kinetic_energy": "O 94%", "motion": "turns SiO₄ groups"}, {"frequency_cm-1": 308, "symmetry": "E (⊥ c)", "relative_intensity": 2, "raman_active": true, "kinetic_energy": "O 97%", "motion": "turns SiO₄ groups"}, {"frequency_cm-1": 345, "symmetry": "A2 (∥ c)", "relative_intensity": 0, "raman_active": false, "kinetic_energy": "O 97%", "motion": "turns SiO₄ groups"}, {"frequency_cm-1": 355, "symmetry": "A1", "relative_intensity": null, "raman_active": true, "kinetic_energy": "Li 50%, O 49%"}, {"frequency_cm-1": 370, "symmetry": "E (⊥ c)", "relative_intensity": 25, "raman_active": true, "kinetic_energy": "Li 68%, O 27%"}, {"frequency_cm-1": 374, "symmetry": "E (⊥ c)", "relative_intensity": 14, "raman_active": true, "kinetic_energy": "Li 64%, O 35%"}, {"frequency_cm-1": 383, "symmetry": "A2 (∥ c)", "relative_intensity": 1, "raman_active": false, "kinetic_energy": "Li 87%"}, {"frequency_cm-1": 400, "symmetry": "A1", "relative_intensity": null, "raman_active": true, "kinetic_energy": "O 91%", "motion": "bends SiO₄ groups"}, {"frequency_cm-1": 404, "symmetry": "E (⊥ c)", "relative_intensity": 12, "raman_active": true, "kinetic_energy": "O 48%, Li 45%"}, {"frequency_cm-1": 408, "symmetry": "A1", "relative_intensity": null, "raman_active": true, "kinetic_energy": "O 52%, Li 48%"}, {"frequency_cm-1": 410, "symmetry": "E (⊥ c)", "relative_intensity": 3, "raman_active": true, "kinetic_energy": "O 72%, Li 27%", "motion": "bends SiO₄ groups"}, {"frequency_cm-1": 425, "symmetry": "E (⊥ c)", "relative_intensity": 18, "raman_active": true, "kinetic_energy": "Li 66%, O 29%"}, {"frequency_cm-1": 434, "symmetry": "A2 (∥ c)", "relative_intensity": 57, "raman_active": false, "kinetic_energy": "Li 86%"}, {"frequency_cm-1": 435, "symmetry": "A1", "relative_intensity": null, "raman_active": true, "kinetic_energy": "Li 88%"}, {"frequency_cm-1": 463, "symmetry": "E (⊥ c)", "relative_intensity": 14, "raman_active": true, "kinetic_energy": "O 47%, Li 45%"}, {"frequency_cm-1": 481, "symmetry": "E (⊥ c)", "relative_intensity": 18, "raman_active": true, "kinetic_energy": "Li 61%, O 31%"}, {"frequency_cm-1": 483, "symmetry": "A2 (∥ c)", "relative_intensity": 3, "raman_active": false, "kinetic_energy": "Li 43%, O 40%, Si 16%"}, {"frequency_cm-1": 503, "symmetry": "A1", "relative_intensity": null, "raman_active": true, "kinetic_energy": "O 56%, Li 33%", "motion": "bends SiO₄ groups"}, {"frequency_cm-1": 518, "symmetry": "E (⊥ c)", "relative_intensity": 14, "raman_active": true, "kinetic_energy": "Li 75%"}, {"frequency_cm-1": 530, "symmetry": "A2 (∥ c)", "relative_intensity": 11, "raman_active": false, "kinetic_energy": "O 57%, Si 22%, Li 20%", "motion": "bends SiO₄ groups"}, {"frequency_cm-1": 534, "symmetry": "A1", "relative_intensity": null, "raman_active": true, "kinetic_energy": "Li 61%, O 26%"}, {"frequency_cm-1": 536, "symmetry": "E (⊥ c)", "relative_intensity": 65, "raman_active": true, "kinetic_energy": "O 45%, Li 39%, Si 16%", "motion": "bends SiO₄ groups"}, {"frequency_cm-1": 551, "symmetry": "E (⊥ c)", "relative_intensity": 0, "raman_active": true, "kinetic_energy": "O 58%, Si 21%, Li 20%", "motion": "bends SiO₄ groups"}, {"frequency_cm-1": 553, "symmetry": "A2 (∥ c)", "relative_intensity": 17, "raman_active": false, "kinetic_energy": "O 44%, Li 41%", "motion": "bends SiO₄ groups"}, {"frequency_cm-1": 586, "symmetry": "E (⊥ c)", "relative_intensity": 0, "raman_active": true, "kinetic_energy": "O 57%, Li 40%"}, {"frequency_cm-1": 816, "symmetry": "A1", "relative_intensity": null, "raman_active": true, "kinetic_energy": "O 99%", "motion": "stretches Si–O symmetrically"}, {"frequency_cm-1": 820, "symmetry": "E (⊥ c)", "relative_intensity": 8, "raman_active": true, "kinetic_energy": "O 96%", "motion": "stretches Si–O symmetrically"}, {"frequency_cm-1": 857, "symmetry": "A2 (∥ c)", "relative_intensity": 30, "raman_active": false, "kinetic_energy": "O 58%, Si 42%", "motion": "stretches Si–O antisymmetrically"}, {"frequency_cm-1": 865, "symmetry": "E (⊥ c)", "relative_intensity": 100, "raman_active": true, "kinetic_energy": "O 57%, Si 42%", "motion": "stretches Si–O antisymmetrically"}, {"frequency_cm-1": 889, "symmetry": "A1", "relative_intensity": null, "raman_active": true, "kinetic_energy": "O 58%, Si 42%", "motion": "stretches Si–O antisymmetrically"}, {"frequency_cm-1": 894, "symmetry": "A2 (∥ c)", "relative_intensity": 75, "raman_active": false, "kinetic_energy": "O 55%, Si 45%", "motion": "stretches Si–O antisymmetrically"}, {"frequency_cm-1": 898, "symmetry": "E (⊥ c)", "relative_intensity": 100, "raman_active": true, "kinetic_energy": "O 59%, Si 41%", "motion": "stretches Si–O antisymmetrically"}, {"frequency_cm-1": 965, "symmetry": "E (⊥ c)", "relative_intensity": 0, "raman_active": true, "kinetic_energy": "O 54%, Si 44%", "motion": "stretches Si–O antisymmetrically"}]}, "structure": {"cell": {"a": 5.014, "c": 12.435}, "sites": [["Li", "6c", 0.0724, 0.4093, 0.4208], ["Sr", "3a", 0.4178, 0, "1/3"], ["Si", "3b", 0.2778, 0, "5/6"], ["O", "6c", 0.0352, 0.4856, 0.0602], ["O", "6c", 0.0679, 0.7612, 0.4963]], "relaxed_in": "r²SCAN", "starting_structure": "a calculated one from the Materials Project"}, "ground_state": {"method": "r²SCAN", "program": "dft", "energy_above_hull_meV_per_atom": 0, "magnetic_order": "none"}, "notes_on_the_results": {"notes": ["The second strongest line, at 865 cm⁻¹, is 100% as strong as the strongest, so a small error could make them change places.", "The Born charges, as means over directions and each element's atoms, are 1.01 for Li, 2.45 for Sr, 2.84 for Si and −1.82 for O. A line's dipole needn't follow from the mean Born charges, since their principal values run from −2.35 to −1.40 for O."]}, "run_times": {"this_property": ["r²SCAN DFPT Γ-point phonons, permittivity and Born charges with their ground state (24 atoms, 50 k-points, further k-points of its own for the field's response): 3.2 min on 4 vCPUs (Intel Xeon 6975P-C)."]}}